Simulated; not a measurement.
{"material": "amorphous Ge₄₉Sb₇Se₂₂Te₂₂", "nominal_atomic_percent": {"Ge": 49.0, "Sb": 7.0, "Se": 22.0, "Te": 22.0}, "how_its_cells_were_made": "A learned potential (a NEP) cooled 6 melts of about 100 atoms (starting temperature 1200 K) at 0.7 K/ps, under 0.3 GPa, and another, PET-MAD, annealed them. VASP, in r²SCAN+rVV10 without spin, then relaxed each glass's atoms and volume at 0 K. The melts were cooled under a load, which was chosen to bring six trial glasses near their measured densities. So fast a quench leaves more disorder than a real glass has, and the composition may really crystallise or unmix.", "cell": "Number 3 of 6. One cell's values scatter about the glass's.", "atoms_in_the_cell": {"Ge": 49, "Sb": 6, "Se": 22, "Te": 22}, "structure": {"method": "A learned potential's quench, last relaxed in r²SCAN+rVV10 by our DFT code.", "cubic_cell_side_angstrom": 14.054, "positions_angstrom": {"Ge": [[5.49, 6.28, 11.35], [0.07, 7.65, 4.74], [9.47, 12.83, 8.23], [11.67, 1.14, 11.23], [12.33, 11.55, 6.01], [12.56, 11.79, 12.59], [10.74, 10.97, 4.15], [1.25, 5.52, 13.98], [5.94, 0.13, 11.45], [1.45, 13.01, 0.99], [9.58, 6.94, 11.67], [1.35, 4.94, 2.3], [10.21, 5.15, 7.24], [3.38, 0.73, 6.79], [3.81, 10.82, 5.77], [10.11, 12.28, 12.56], [2.86, 4.68, 5.53], [5.56, 4.65, 0.56], [9.01, 7.22, 1.22], [6.45, 11.5, 2.89], [0.13, 2.78, 7.5], [8.73, 1.59, 13.5], [13.28, 13.83, 5.78], [6.8, 13.82, 7.3], [2.28, 6.59, 4.03], [11.33, 8.91, 9.17], [2.72, 2.41, 13.35], [4.03, 7.19, 2.32], [10.44, 2.96, 2.98], [1.03, 8.53, 8.06], [2.32, 2.74, 1.68], [13.5, 7.54, 11.59], [3.54, 6.78, 13.82], [0.94, 3.11, 5.22], [2.79, 8.93, 11.14], [3.68, 5.14, 7.92], [6.28, 10.4, 12.62], [10.43, 7.69, 6.97], [8.1, 8.18, 3.38], [10.45, 8.4, 4.46], [9.81, 13.71, 10.6], [11.83, 3.4, 8.16], [4.79, 3.87, 4.18], [7.85, 3.54, 0.7], [13.07, 9.92, 10.92], [8.87, 10.19, 12.49], [4.69, 11.79, 9.15], [2.82, 10.37, 3.44], [7.84, 5.38, 8.13]], "Sb": [[1.39, 0.58, 4.46], [9.12, 13.36, 0.74], [10.96, 1.04, 5.06], [13.75, 10.87, 0.86], [6.93, 2.76, 5.33], [0.19, 1.12, 1.96]], "Se": [[13.3, 6.76, 13.82], [8.52, 10.34, 2.28], [2.65, 12.42, 7.17], [12.14, 12.2, 2.55], [8.18, 1.43, 11.1], [6.88, 11.99, 10.67], [9.08, 9.11, 10.26], [11.75, 6.57, 10.2], [4.97, 0.34, 9.05], [5.44, 0.44, 5.3], [11.69, 11.69, 8.35], [13.81, 0.47, 8.0], [5.85, 5.8, 3.23], [7.8, 5.35, 10.51], [6.0, 3.8, 7.73], [5.05, 9.33, 3.02], [4.47, 2.16, 2.53], [3.25, 12.58, 2.51], [12.4, 7.93, 3.11], [11.79, 3.41, 10.56], [0.71, 3.52, 12.67], [8.04, 2.08, 2.64]], "Te": [[1.35, 10.83, 10.04], [13.85, 13.82, 11.52], [13.43, 6.47, 6.93], [6.75, 7.08, 13.78], [9.45, 4.92, 4.72], [7.65, 7.74, 7.06], [10.65, 8.83, 13.87], [9.94, 1.55, 7.63], [2.71, 9.37, 13.69], [6.27, 11.15, 6.92], [6.38, 12.64, 0.41], [2.99, 13.85, 13.07], [9.11, 12.99, 4.75], [10.14, 4.93, 0.68], [1.68, 6.62, 10.52], [0.46, 10.12, 5.75], [13.26, 4.37, 3.73], [3.48, 8.33, 6.78], [5.19, 8.77, 10.14], [2.13, 3.22, 9.09], [4.87, 3.29, 12.19], [11.36, 1.82, 13.74]]}}, "density": {"method": "The volume that VASP's r²SCAN+rVV10 gave after the learned potential's quench.", "known_error": "It was about 4% under the measured density in 32 chalcogenide glasses and films.", "g_per_cm3": 5.28}, "thermal_conductivity": {"method": "Calculated by the harmonic theory of Allen and Feldman, in r²SCAN+rVV10 without spin, by our plane-wave PAW DFT code. That relaxed the cell's atoms again at its volume, to 0.003 eV/Å, and found its force constants by perturbation theory, at 300 eV and Γ. They were interpolated to 4×4×4 wavevectors. The long-ranged forces of the Born charges are left out in this cell, where the filled and empty levels at that k-point, which may be a defect's, lie within 0.5 eV, and the levels there are smeared by 0.05 eV. A mode's diffusivity sums its couplings to the others by the heat flux, and we gave that sum's delta function a Gaussian's standard deviation of 0.38 meV, which is four spacings of the lower half of the modes. The modes have Bose–Einstein statistics, and the structure is frozen at every temperature. Anharmonicity, the long free paths of sound waves, any electrons' heat and a film's interfaces are left out.", "known_error": "It usually reads low, and it failed its check on changes. For about 35 chalcogenide glasses and films at room temperature, it gave a median of about 0.75 of the measured value, and 0.6 to 1.15 for eight in ten. Most bulk selenides read about 0.7, as did Ge₂Sb₂Te₅, the best-measured film, while one laboratory's films and two Te-rich glasses mostly read high. It followed the changes among bulk Ge–Ga–Se glasses, but among like tellurides it did worse than assuming none. Other temperatures are unchecked, and many such glasses soften or crystallise below 600 K.", "at_300_k_w_per_m_k": 0.186, "along_x_y_and_z_at_300_k_w_per_m_k": [0.179, 0.194, 0.185], "by_temperature_w_per_m_k": {"100 K": 0.168, "150 K": 0.178, "200 K": 0.182, "250 K": 0.185, "300 K": 0.186, "400 K": 0.187, "500 K": 0.187, "600 K": 0.188}}, "run_times": ["r²SCAN+rVV10 relaxation, perturbation theory and Allen–Feldman sums in our DFT code (99 atoms): 849 s on 16 vCPUs (AMD EPYC)."]}